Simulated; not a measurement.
{"formula": "IrPTe", "space_group": "P2_1/c", "property": "relaxed structure and formation energy", "method": {"name": "r²SCAN", "program": "our DFT code", "known_error": "On compounds other than oxides and halides in our tests, it missed measured formation enthalpies by 0.06 eV per atom and volumes by 1.6% on average. Its competing phases and elements may have used any of our builds. Put on one zero, their energies agreed within 0.13 meV per atom in nine of ten, but about one magnetic run in fifty ended in another state."}, "notes": ["A learned potential took the relaxation's first steps, and DFT finished it. No distortion of lower symmetry was looked for, except any that an order of spins or orbitals brings, so the crystal may be unstable against one.", "The values with spin–orbit coupling rest on a further run, with no atom moved. All the others leave it out. In our tests on six compounds, our DFT code and VASP differed by 0.01 eV per atom on average in the coupling's effect on the formation energy.", "The hull is built from a list of measured and predicted phases of these elements, in the same method. Most of those were relaxed by a learned potential and then loosely by DFT, which in a few left the potential's cell as it was.", "In our tests the cohesive energies of 22 transition metals missed by 0.4 eV per atom on average, and a compound carries its elements' errors in proportion.", "The formation energy is relative to fcc Ir, black P (measured enthalpies usually start from red P or else from white P, which lies higher) and trigonal Te."], "caution": "Some of these results are doubtful; see the notes after them.", "values": {"formation_energy_eV_per_atom": -0.589, "energy_above_hull_meV_per_atom": 0, "cohesive_energy_eV_per_atom": 4.85, "band_gap_eV": 0.88, "gap_is_direct": false, "least_direct_gap_eV": 1.27, "density_g_per_cm3": 10.05, "volume_Å3_per_atom": 19.32, "magnetic_order": "none", "formation_energy_with_spin_orbit_eV_per_atom": -0.574, "band_gap_with_spin_orbit_eV": 0.8, "least_direct_gap_with_spin_orbit_eV": 1.12, "dimensions_of_bonding": 3, "is_polar": false, "nearest_neighbours_Å": {"Ir–P": 2.36, "P–Te": 2.56}, "neighbours": {"Ir": "3 P (1 at 2.36, 1 at 2.37 and 1 at 2.38 Å) and 3 Te (1 at 2.64, 1 at 2.68 and 1 at 2.71 Å) [IrP₃Te₃ octahedron, angles 79 to 100°]", "P": "3 Ir (1 at 2.36, 1 at 2.37 and 1 at 2.38 Å) and 1 Te at 2.56 Å", "Te": "1 P at 2.56 Å and 3 Ir (1 at 2.64, 1 at 2.68 and 1 at 2.71 Å)"}, "shortest_distances_of_other_pairs_Å": {"Ir–Ir": 3.61}, "lowest_mixture_of_other_formulas": [{"formula": "IrP2", "space_group": "P2_1/c", "share_of_atoms": 0.5, "formation_energy_eV_per_atom": -0.829, "structure_is_from": "the Materials Project"}, {"formula": "IrTe2", "space_group": "Pnma", "share_of_atoms": 0.5, "formation_energy_eV_per_atom": -0.346, "structure_is_from": "the Materials Project"}], "energy_above_that_mixture_meV_per_atom": -2}, "structure": {"cell": {"a": 6.308, "b": 6.062, "c": 6.247, "beta": 103.94}, "sites": [["Ir", "4e", 0.2237, 0.0234, 0.2417], ["P", "4e", 0.1307, 0.1266, 0.8649], ["Te", "4e", 0.3438, 0.6217, 0.158]], "relaxed_in": "r²SCAN", "before_relaxation": {"source": "a calculated one from the Alexandria database", "space_group": "P2_1/c", "cell": {"a": 6.339, "b": 6.091, "c": 6.277, "beta": 103.68}, "sites": [["Ir", "4e", 0.2235, 0.0239, 0.2419], ["P", "4e", 0.1299, 0.1274, 0.866], ["Te", "4e", 0.3444, 0.6217, 0.158]]}}, "notes_on_the_results": {"notes": ["Through its 3 P, Ir shares an edge with 1 Ir, and corners with 4 Ir (Ir–P–Ir 122 to 123°). That count leaves out Te.", "The IrTe₂ in the mixture lies 37 meV per atom below a measured form, which is in space group P-3m1 (COD 9009106).", "Another structure of this formula, one built by analogy with a form of IrAsTe, in space group P2_13, lies 9 meV per atom above the crystal.", "No moments survive from a start with parallel spins.", "The band gap is indirect, from a point near k = (0.39, 0, −0.39) to the zone-boundary point k = (0.5, 0.5, −0.5). The least direct gap lies at the zone-boundary point k = (0.5, 0.5, −0.5). Here k is in the reciprocal axes of the conventional cell.", "Without spin–orbit coupling, a narrow gap in r²SCAN of a compound of Sb, Te, Hg or Tl can be too wide as well as too narrow."]}, "run_times": {"relaxation_and_ground_state": ["The learned potential PET-MAD, first guess at the structure, which DFT may not use (12 atoms): 13 s on 4 vCPUs (AMD EPYC).", "Our DFT code, r²SCAN single point, 3 runs (12 atoms): from 7 s (48 k-points) to 13 s (150 k-points) on 4 vCPUs (AMD EPYC), summing to 31 s.", "Our DFT code, r²SCAN relaxation (12 atoms, 36 k-points, 7 steps): 14 s on 4 vCPUs (AMD EPYC).", "Our DFT code, r²SCAN single point with band energies (12 atoms, 96 k-points, bands at 185 k-points): 14 s on 16 vCPUs (Intel Xeon).", "Our DFT code, r²SCAN single point with band energies (12 atoms, 96 k-points, bands at 30 k-points): 14 s on 4 vCPUs (AMD EPYC).", "Our DFT code, r²SCAN+SOC single point with band energies (12 atoms, 48 k-points, bands at 15 k-points): 12 s on 16 vCPUs (AMD EPYC).", "Together these used 12 vCPU-minutes."]}}